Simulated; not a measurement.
{"series": "A molecule breaks one of a surface atom's bonds (the etchant: HF; the proton's relay: H₂O; the atom's end groups: F₂; the atom's bonds to the solid: 2; the kind of bond: one to the solid)", "what_changes": "the surface and its site", "about": "These values are gathered from the members' own records, and the series may have further members that aren't given here. A pair of members is compared in the methods that have both. The methods disagree on it if two put it in opposite orders, each by more than any stated margin, and it's otherwise too close to tell if one is within that margin. Signs are counted likewise. A percentage is null where the mean size is within the margin. Agreement between methods doesn't show that they're right.", "quantities": [{"quantity": "the barrier from the lowest earlier minimum on the surface to the saddle, in eV", "methods_and_checks": ["Plane-wave PAW DFT on slabs in the DFT code, with no zero-point terms. A learned potential proposed the structures, r²SCAN+rVV10 converged them, and any other method is a single point on those. Where 17 saddles from the same search were set against experiments, mostly for small molecules on silicon and metals, r²SCAN+rVV10's energy from the gas was off by 0.38 eV on average (70% of their mean size), and too low in 16. Against seven measured activation energies of eliminations from silanes, halodisilanes and germanes in the gas, r²SCAN+rVV10 with zero-point terms was off by 0.18 eV on average (8%), and missed our mark on the changes between like reactions (0.28 eV off, or about 100% of their mean size). On those molecules ωB97M-V (7%) and CCSD(T) (5%) met our marks. The highest step of one atom's removal didn't predict the measured activation energies of eight whole etches of Si and SiO₂, and missed our mark. Three of those, all by halogens or their atoms, had a stage for which no path to a stable product was found, and the other five were off by 0.8 eV on average (about 80%). RPBE has no dispersion term, so can put a state that dispersion binds, as it does a large adsorbed molecule, far too high. The methods' agreement is therefore also counted without it. A value “on a cluster” is a hybrid's on the slab, corrected to the named method on a cluster that is cut from it, and so isn't independent of that hybrid's."], "members": [{"member": "amorphous SiO₂ with 4.1 OH per nm²; site 2; (*O)₂SiF₂; bond to *O (a back bond)", "note": "Its own record lists a doubt.", "r²SCAN+rVV10": 0.62, "CCSD(T) on a cluster": 0.81, "HSE06-D3(BJ)": 0.77, "rev-vdW-DF2": 0.74, "RPBE": 1.04, "ωB97M-V": 0.71}, {"member": "α-quartz SiO₂(0001) with 9.7 geminal silanols per nm²; site 1; (*O)₂SiF₂; bond to *O (a back bond)", "note": "A proton is held on the way by the surface's own O, so the surface helps this path as a base or a relay would. ", "r²SCAN+rVV10": 0.91, "CCSD(T) on a cluster": 1.12, "HSE06-D3(BJ)": 1.06, "rev-vdW-DF2": 1.01, "RPBE": 1.35, "ωB97M-V": 1.03}], "agreement": {"margin": 0.03, "all methods but CCSD(T) on a cluster and RPBE": {"on_each_member's_sign": {"agree": 2, "disagree": 0}, "on_each_pair's_order": {"agree": 1, "disagree": 0}}, "all methods": {"on_each_member's_sign": {"agree": 2, "disagree": 0}, "on_each_pair's_order": {"agree": 1, "disagree": 0}}, "HSE06-D3(BJ) against r²SCAN+rVV10": {"on_each_member's_sign": {"agree": 2, "disagree": 0}, "on_each_pair's_order": {"agree": 1, "disagree": 0}, "mean_difference": 0.15, "mean_absolute_difference_as_percent_of_the_mean_size": 19.6, "mean_absolute_difference_in_changes_between_members_as_percent_of_their_mean_size": 0.0}, "rev-vdW-DF2 against r²SCAN+rVV10": {"on_each_member's_sign": {"agree": 2, "disagree": 0}, "on_each_pair's_order": {"agree": 1, "disagree": 0}, "mean_difference": 0.11, "mean_absolute_difference_as_percent_of_the_mean_size": 14.4, "mean_absolute_difference_in_changes_between_members_as_percent_of_their_mean_size": 6.9}, "ωB97M-V against r²SCAN+rVV10": {"on_each_member's_sign": {"agree": 2, "disagree": 0}, "on_each_pair's_order": {"agree": 1, "disagree": 0}, "mean_difference": 0.105, "mean_absolute_difference_as_percent_of_the_mean_size": 13.7, "mean_absolute_difference_in_changes_between_members_as_percent_of_their_mean_size": 10.3}, "CCSD(T) on a cluster against r²SCAN+rVV10": {"on_each_member's_sign": {"agree": 2, "disagree": 0}, "on_each_pair's_order": {"agree": 1, "disagree": 0}, "mean_difference": 0.2, "mean_absolute_difference_as_percent_of_the_mean_size": 26.1, "mean_absolute_difference_in_changes_between_members_as_percent_of_their_mean_size": 6.9}, "RPBE against r²SCAN+rVV10": {"on_each_member's_sign": {"agree": 2, "disagree": 0}, "on_each_pair's_order": {"agree": 1, "disagree": 0}, "mean_difference": 0.43, "mean_absolute_difference_as_percent_of_the_mean_size": 56.2, "mean_absolute_difference_in_changes_between_members_as_percent_of_their_mean_size": 6.9}}}, {"quantity": "the largest rise on the whole way from the reactants to the products, any desorption included, in eV", "methods_and_checks": ["Plane-wave PAW DFT on slabs in the DFT code, with no zero-point terms. A learned potential proposed the structures, r²SCAN+rVV10 converged them, and any other method is a single point on those. Where 17 saddles from the same search were set against experiments, mostly for small molecules on silicon and metals, r²SCAN+rVV10's energy from the gas was off by 0.38 eV on average (70% of their mean size), and too low in 16. Against seven measured activation energies of eliminations from silanes, halodisilanes and germanes in the gas, r²SCAN+rVV10 with zero-point terms was off by 0.18 eV on average (8%), and missed our mark on the changes between like reactions (0.28 eV off, or about 100% of their mean size). On those molecules ωB97M-V (7%) and CCSD(T) (5%) met our marks. The highest step of one atom's removal didn't predict the measured activation energies of eight whole etches of Si and SiO₂, and missed our mark. Three of those, all by halogens or their atoms, had a stage for which no path to a stable product was found, and the other five were off by 0.8 eV on average (about 80%). RPBE has no dispersion term, so can put a state that dispersion binds, as it does a large adsorbed molecule, far too high. The methods' agreement is therefore also counted without it. A value “on a cluster” is a hybrid's on the slab, corrected to the named method on a cluster that is cut from it, and so isn't independent of that hybrid's."], "members": [{"member": "amorphous SiO₂ with 4.1 OH per nm²; site 2; (*O)₂SiF₂; bond to *O (a back bond)", "note": "Its own record lists a doubt. It includes the relay's own desorption. In r²SCAN+rVV10 its surface after the step lies 0.16 eV above the lowest product found, so a better way to the gas may need up to that much less.", "r²SCAN+rVV10": 0.99, "CCSD(T) on a cluster": 0.82, "HSE06-D3(BJ)": 0.9, "rev-vdW-DF2": 0.93, "RPBE": 1.04, "ωB97M-V": 0.83}, {"member": "α-quartz SiO₂(0001) with 9.7 geminal silanols per nm²; site 1; (*O)₂SiF₂; bond to *O (a back bond)", "note": "A proton is held on the way by the surface's own O, so the surface helps this path as a base or a relay would. ", "r²SCAN+rVV10": 0.91, "CCSD(T) on a cluster": 1.12, "HSE06-D3(BJ)": 1.06, "rev-vdW-DF2": 1.01, "RPBE": 1.35, "ωB97M-V": 1.03}], "agreement": {"margin": 0.03, "all methods but CCSD(T) on a cluster and RPBE": {"on_each_member's_sign": {"agree": 2, "disagree": 0}, "on_each_pair's_order": {"agree": 0, "disagree": 1}}, "all methods": {"on_each_member's_sign": {"agree": 2, "disagree": 0}, "on_each_pair's_order": {"agree": 0, "disagree": 1}}, "HSE06-D3(BJ) against r²SCAN+rVV10": {"on_each_member's_sign": {"agree": 2, "disagree": 0}, "on_each_pair's_order": {"agree": 0, "disagree": 1}, "mean_difference": 0.03, "mean_absolute_difference_as_percent_of_the_mean_size": 12.6, "mean_absolute_difference_in_changes_between_members_as_percent_of_their_mean_size": 300.0}, "rev-vdW-DF2 against r²SCAN+rVV10": {"on_each_member's_sign": {"agree": 2, "disagree": 0}, "on_each_pair's_order": {"agree": 0, "disagree": 1}, "mean_difference": 0.02, "mean_absolute_difference_as_percent_of_the_mean_size": 8.4, "mean_absolute_difference_in_changes_between_members_as_percent_of_their_mean_size": 200.0}, "ωB97M-V against r²SCAN+rVV10": {"on_each_member's_sign": {"agree": 2, "disagree": 0}, "on_each_pair's_order": {"agree": 0, "disagree": 1}, "mean_difference": -0.02, "mean_absolute_difference_as_percent_of_the_mean_size": 14.7, "mean_absolute_difference_in_changes_between_members_as_percent_of_their_mean_size": 350.0}, "CCSD(T) on a cluster against r²SCAN+rVV10": {"on_each_member's_sign": {"agree": 2, "disagree": 0}, "on_each_pair's_order": {"agree": 0, "disagree": 1}, "mean_difference": 0.02, "mean_absolute_difference_as_percent_of_the_mean_size": 20.0, "mean_absolute_difference_in_changes_between_members_as_percent_of_their_mean_size": 475.0}, "RPBE against r²SCAN+rVV10": {"on_each_member's_sign": {"agree": 2, "disagree": 0}, "on_each_pair's_order": {"agree": 0, "disagree": 1}, "mean_difference": 0.245, "mean_absolute_difference_as_percent_of_the_mean_size": 25.8, "mean_absolute_difference_in_changes_between_members_as_percent_of_their_mean_size": 487.5}}}, {"quantity": "the saddle's energy from the gas, in eV", "methods_and_checks": ["Plane-wave PAW DFT on slabs in the DFT code, with no zero-point terms. A learned potential proposed the structures, r²SCAN+rVV10 converged them, and any other method is a single point on those. Where 17 saddles from the same search were set against experiments, mostly for small molecules on silicon and metals, r²SCAN+rVV10's energy from the gas was off by 0.38 eV on average (70% of their mean size), and too low in 16. Against seven measured activation energies of eliminations from silanes, halodisilanes and germanes in the gas, r²SCAN+rVV10 with zero-point terms was off by 0.18 eV on average (8%), and missed our mark on the changes between like reactions (0.28 eV off, or about 100% of their mean size). On those molecules ωB97M-V (7%) and CCSD(T) (5%) met our marks. The highest step of one atom's removal didn't predict the measured activation energies of eight whole etches of Si and SiO₂, and missed our mark. Three of those, all by halogens or their atoms, had a stage for which no path to a stable product was found, and the other five were off by 0.8 eV on average (about 80%). RPBE has no dispersion term, so can put a state that dispersion binds, as it does a large adsorbed molecule, far too high. The methods' agreement is therefore also counted without it. A value “on a cluster” is a hybrid's on the slab, corrected to the named method on a cluster that is cut from it, and so isn't independent of that hybrid's."], "members": [{"member": "amorphous SiO₂ with 4.1 OH per nm²; site 2; (*O)₂SiF₂; bond to *O (a back bond)", "note": "Its own record lists a doubt.", "r²SCAN+rVV10": -0.67, "CCSD(T) on a cluster": -0.32, "HSE06-D3(BJ)": -0.44, "rev-vdW-DF2": -0.48, "RPBE": 0.39, "ωB97M-V": -0.45}, {"member": "α-quartz SiO₂(0001) with 9.7 geminal silanols per nm²; site 1; (*O)₂SiF₂; bond to *O (a back bond)", "note": "A proton is held on the way by the surface's own O, so the surface helps this path as a base or a relay would. ", "r²SCAN+rVV10": -0.45, "CCSD(T) on a cluster": -0.04, "HSE06-D3(BJ)": -0.24, "rev-vdW-DF2": -0.29, "RPBE": 0.49, "ωB97M-V": -0.18}], "agreement": {"margin": 0.03, "all methods but CCSD(T) on a cluster and RPBE": {"on_each_member's_sign": {"agree": 2, "disagree": 0}, "on_each_pair's_order": {"agree": 1, "disagree": 0}}, "all methods": {"on_each_member's_sign": {"agree": 0, "disagree": 2}, "on_each_pair's_order": {"agree": 1, "disagree": 0}}, "HSE06-D3(BJ) against r²SCAN+rVV10": {"on_each_member's_sign": {"agree": 2, "disagree": 0}, "on_each_pair's_order": {"agree": 1, "disagree": 0}, "mean_difference": 0.22, "mean_absolute_difference_as_percent_of_the_mean_size": 39.3, "mean_absolute_difference_in_changes_between_members_as_percent_of_their_mean_size": 9.1}, "rev-vdW-DF2 against r²SCAN+rVV10": {"on_each_member's_sign": {"agree": 2, "disagree": 0}, "on_each_pair's_order": {"agree": 1, "disagree": 0}, "mean_difference": 0.175, "mean_absolute_difference_as_percent_of_the_mean_size": 31.3, "mean_absolute_difference_in_changes_between_members_as_percent_of_their_mean_size": 13.6}, "ωB97M-V against r²SCAN+rVV10": {"on_each_member's_sign": {"agree": 2, "disagree": 0}, "on_each_pair's_order": {"agree": 1, "disagree": 0}, "mean_difference": 0.245, "mean_absolute_difference_as_percent_of_the_mean_size": 43.8, "mean_absolute_difference_in_changes_between_members_as_percent_of_their_mean_size": 22.7}, "CCSD(T) on a cluster against r²SCAN+rVV10": {"on_each_member's_sign": {"agree": 2, "disagree": 0}, "on_each_pair's_order": {"agree": 1, "disagree": 0}, "mean_difference": 0.38, "mean_absolute_difference_as_percent_of_the_mean_size": 67.9, "mean_absolute_difference_in_changes_between_members_as_percent_of_their_mean_size": 27.3}, "RPBE against r²SCAN+rVV10": {"on_each_member's_sign": {"agree": 0, "disagree": 2}, "on_each_pair's_order": {"agree": 1, "disagree": 0}, "mean_difference": 1.0, "mean_absolute_difference_as_percent_of_the_mean_size": 178.6, "mean_absolute_difference_in_changes_between_members_as_percent_of_their_mean_size": 54.5}}}, {"quantity": "the adsorption energy, in eV", "methods_and_checks": ["Plane-wave PAW DFT on slabs in the DFT code, with no zero-point terms. A learned potential proposed the structures, r²SCAN+rVV10 converged them, and any other method is a single point on those. Where 17 saddles from the same search were set against experiments, mostly for small molecules on silicon and metals, r²SCAN+rVV10's energy from the gas was off by 0.38 eV on average (70% of their mean size), and too low in 16. Against seven measured activation energies of eliminations from silanes, halodisilanes and germanes in the gas, r²SCAN+rVV10 with zero-point terms was off by 0.18 eV on average (8%), and missed our mark on the changes between like reactions (0.28 eV off, or about 100% of their mean size). On those molecules ωB97M-V (7%) and CCSD(T) (5%) met our marks. The highest step of one atom's removal didn't predict the measured activation energies of eight whole etches of Si and SiO₂, and missed our mark. Three of those, all by halogens or their atoms, had a stage for which no path to a stable product was found, and the other five were off by 0.8 eV on average (about 80%). RPBE has no dispersion term, so can put a state that dispersion binds, as it does a large adsorbed molecule, far too high. The methods' agreement is therefore also counted without it. A value “on a cluster” is a hybrid's on the slab, corrected to the named method on a cluster that is cut from it, and so isn't independent of that hybrid's."], "members": [{"member": "amorphous SiO₂ with 4.1 OH per nm²; site 2; (*O)₂SiF₂; bond to *O (a back bond)", "note": "Its own record lists a doubt.", "r²SCAN+rVV10": -1.29, "CCSD(T) on a cluster": -1.13, "HSE06-D3(BJ)": -1.21, "rev-vdW-DF2": -1.22, "RPBE": -0.65, "ωB97M-V": -1.16}, {"member": "α-quartz SiO₂(0001) with 9.7 geminal silanols per nm²; site 1; (*O)₂SiF₂; bond to *O (a back bond)", "r²SCAN+rVV10": -1.36, "CCSD(T) on a cluster": -1.16, "HSE06-D3(BJ)": -1.3, "rev-vdW-DF2": -1.3, "RPBE": -0.86, "ωB97M-V": -1.2}], "agreement": {"margin": 0.03, "all methods but CCSD(T) on a cluster and RPBE": {"on_each_member's_sign": {"agree": 2, "disagree": 0}, "on_each_pair's_order": {"agree": 1, "disagree": 0}}, "all methods": {"on_each_member's_sign": {"agree": 2, "disagree": 0}, "on_each_pair's_order": {"agree": 0, "disagree": 0, "too_close_to_tell": 1}}, "HSE06-D3(BJ) against r²SCAN+rVV10": {"on_each_member's_sign": {"agree": 2, "disagree": 0}, "on_each_pair's_order": {"agree": 1, "disagree": 0}, "mean_difference": 0.07, "mean_absolute_difference_as_percent_of_the_mean_size": 5.3, "mean_absolute_difference_in_changes_between_members_as_percent_of_their_mean_size": 28.6}, "rev-vdW-DF2 against r²SCAN+rVV10": {"on_each_member's_sign": {"agree": 2, "disagree": 0}, "on_each_pair's_order": {"agree": 1, "disagree": 0}, "mean_difference": 0.065, "mean_absolute_difference_as_percent_of_the_mean_size": 4.9, "mean_absolute_difference_in_changes_between_members_as_percent_of_their_mean_size": 14.3}, "ωB97M-V against r²SCAN+rVV10": {"on_each_member's_sign": {"agree": 2, "disagree": 0}, "on_each_pair's_order": {"agree": 1, "disagree": 0}, "mean_difference": 0.145, "mean_absolute_difference_as_percent_of_the_mean_size": 10.9, "mean_absolute_difference_in_changes_between_members_as_percent_of_their_mean_size": 42.9}, "CCSD(T) on a cluster against r²SCAN+rVV10": {"on_each_member's_sign": {"agree": 2, "disagree": 0}, "on_each_pair's_order": {"agree": 0, "disagree": 0, "too_close_to_tell": 1}, "mean_difference": 0.18, "mean_absolute_difference_as_percent_of_the_mean_size": 13.6, "mean_absolute_difference_in_changes_between_members_as_percent_of_their_mean_size": 57.1}, "RPBE against r²SCAN+rVV10": {"on_each_member's_sign": {"agree": 2, "disagree": 0}, "on_each_pair's_order": {"agree": 1, "disagree": 0}, "mean_difference": 0.57, "mean_absolute_difference_as_percent_of_the_mean_size": 43.0, "mean_absolute_difference_in_changes_between_members_as_percent_of_their_mean_size": 200.0}}}, {"quantity": "the reaction energy, in eV", "methods_and_checks": ["Plane-wave PAW DFT on slabs in the DFT code, with no zero-point terms. A learned potential proposed the structures, r²SCAN+rVV10 converged them, and any other method is a single point on those. Where 17 saddles from the same search were set against experiments, mostly for small molecules on silicon and metals, r²SCAN+rVV10's energy from the gas was off by 0.38 eV on average (70% of their mean size), and too low in 16. Against seven measured activation energies of eliminations from silanes, halodisilanes and germanes in the gas, r²SCAN+rVV10 with zero-point terms was off by 0.18 eV on average (8%), and missed our mark on the changes between like reactions (0.28 eV off, or about 100% of their mean size). On those molecules ωB97M-V (7%) and CCSD(T) (5%) met our marks. The highest step of one atom's removal didn't predict the measured activation energies of eight whole etches of Si and SiO₂, and missed our mark. Three of those, all by halogens or their atoms, had a stage for which no path to a stable product was found, and the other five were off by 0.8 eV on average (about 80%). RPBE has no dispersion term, so can put a state that dispersion binds, as it does a large adsorbed molecule, far too high. The methods' agreement is therefore also counted without it. A value “on a cluster” is a hybrid's on the slab, corrected to the named method on a cluster that is cut from it, and so isn't independent of that hybrid's."], "members": [{"member": "amorphous SiO₂ with 4.1 OH per nm²; site 2; (*O)₂SiF₂; bond to *O (a back bond)", "note": "Its own record lists a doubt. It's to the lowest product found, which is at another bond or site than the path. The path's own is -0.37 eV in r²SCAN+rVV10.", "r²SCAN+rVV10": -0.53, "CCSD(T) on a cluster": -0.45, "HSE06-D3(BJ)": -0.48, "rev-vdW-DF2": -0.53, "RPBE": -0.57, "ωB97M-V": -0.48}, {"member": "α-quartz SiO₂(0001) with 9.7 geminal silanols per nm²; site 1; (*O)₂SiF₂; bond to *O (a back bond)", "r²SCAN+rVV10": -0.45, "CCSD(T) on a cluster": -0.3, "HSE06-D3(BJ)": -0.27, "rev-vdW-DF2": -0.3, "RPBE": 0.1, "ωB97M-V": -0.37}], "agreement": {"margin": 0.03, "all methods but CCSD(T) on a cluster and RPBE": {"on_each_member's_sign": {"agree": 2, "disagree": 0}, "on_each_pair's_order": {"agree": 1, "disagree": 0}}, "all methods": {"on_each_member's_sign": {"agree": 1, "disagree": 1}, "on_each_pair's_order": {"agree": 1, "disagree": 0}}, "HSE06-D3(BJ) against r²SCAN+rVV10": {"on_each_member's_sign": {"agree": 2, "disagree": 0}, "on_each_pair's_order": {"agree": 1, "disagree": 0}, "mean_difference": 0.115, "mean_absolute_difference_as_percent_of_the_mean_size": 23.5, "mean_absolute_difference_in_changes_between_members_as_percent_of_their_mean_size": 162.5}, "rev-vdW-DF2 against r²SCAN+rVV10": {"on_each_member's_sign": {"agree": 2, "disagree": 0}, "on_each_pair's_order": {"agree": 1, "disagree": 0}, "mean_difference": 0.075, "mean_absolute_difference_as_percent_of_the_mean_size": 15.3, "mean_absolute_difference_in_changes_between_members_as_percent_of_their_mean_size": 187.5}, "ωB97M-V against r²SCAN+rVV10": {"on_each_member's_sign": {"agree": 2, "disagree": 0}, "on_each_pair's_order": {"agree": 1, "disagree": 0}, "mean_difference": 0.065, "mean_absolute_difference_as_percent_of_the_mean_size": 13.3, "mean_absolute_difference_in_changes_between_members_as_percent_of_their_mean_size": 37.5}, "CCSD(T) on a cluster against r²SCAN+rVV10": {"on_each_member's_sign": {"agree": 2, "disagree": 0}, "on_each_pair's_order": {"agree": 1, "disagree": 0}, "mean_difference": 0.115, "mean_absolute_difference_as_percent_of_the_mean_size": 23.5, "mean_absolute_difference_in_changes_between_members_as_percent_of_their_mean_size": 87.5}, "RPBE against r²SCAN+rVV10": {"on_each_member's_sign": {"agree": 1, "disagree": 1}, "on_each_pair's_order": {"agree": 1, "disagree": 0}, "mean_difference": 0.255, "mean_absolute_difference_as_percent_of_the_mean_size": 60.2, "mean_absolute_difference_in_changes_between_members_as_percent_of_their_mean_size": 737.5}}}]}